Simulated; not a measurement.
{"material": "amorphous SiO₂/largely crystalline HfO₂ with an oxide layer of 75% Sc and 25% Gd", "family": "dipole layers between amorphous silica and largely crystalline hafnia", "design": {"dopant": "Sc", "codopant": "Gd", "share": 25}, "added_cations_1e14_per_cm2": {"Gd": 1.81, "Sc": 5.44}, "method": "Learned potentials made this structure. NEP89 quenched the two films, and PET-MAD relaxed them, and then, with every mass set to 25 u, melted the middle of the stack at 5000 K, held it at 3200 K for 4.5 ps, cooled it to 1400 K in 9 ps and then to 100 K, and relaxed it. r²SCAN in VASP at 420 eV (PAW, Γ point, dipole correction) then relaxed it for up to 12 steps, towards 0.12 eV/Å. Atoms tagged 0 stayed where the potentials put them, and those tagged 2 moved as one body. A threshold shift is the vacuum step of a blank, which is the same stack with a layer of HfO₂, less this stack's. The learned potential is poor for open 4f shells, so it melted Y in place of Gd, and only the DFT relaxation tells the two apart. There Gd is trivalent, with its 4f electrons held in the core, so their levels are left out of the gap. Our DFT code has no PAW file of Eu, Gd or Yb with 4f in the core, so VASP calculated these cells. The undoped ones are our DFT code's.", "check_against_measurements": "This method missed its check: for six elements, differences between mean shifts were 0.32 V off, where 0.25 was allowed and predicting no change gives 0.44. That supports a large change's direction, and not its size. The other quantities are unchecked. Measured with Gd alone, in other stacks: about −0.35 V from a cap of unknown dose, though +0.11 V without the gate's silicon overlayer (Caraveo-Frescas et al., Applied Physics Letters, 2012). Measured with Sc alone, in other stacks: −0.05 V for a whole film of its oxide, with fixed charge taken out (Adachi et al., ECS Transactions 11(4), 157, 2007).", "limits": "There is no silicon channel, gate metal or fixed charge, and the layer was put at the interface by hand. The potentials have no explicit long-range electrostatics. PET-MAD's energies favour large dipoles more than r²SCAN's do, so it probably exaggerates differences between layers. The slab's free faces can set its gap. The melt's height is fixed by an assumed volume for each oxide, which the added thickness mostly repeats.", "note": "This is one small glass. Its step scatters from glass to glass by 0.6 to 1.2 V, depending on the layer, so only the mean of many is a prediction. A state's shares are of its weight inside VASP's PAW spheres, and another division would give other shares.", "zero_of_the_shifts": "The blank only adds HfO₂ to HfO₂, which should shift nothing, yet its vacuum step lies 0.26 ± 0.05 V from that of the stack with no layer, for an unknown cause. So the zero of these shifts is unsure by about that much, and those from the blank were mostly more negative than the measured ones.", "threshold_shift_of_all_cells_V": {"mean": -0.302, "standard_error": 0.073, "cells": 128, "mean_from_the_stack_with_no_layer": -0.037}, "r2SCAN": {"vacuum_step_hafnia_less_silica_eV": -2.464, "slab_gap_eV": 3.247, "highest_filled_state_shares": {"O": 0.98, "Si": 0.02, "Hf": 0.0, "Gd": 0.0, "Sc": 0.0}, "lowest_empty_state_shares": {"O": 0.15, "Si": 0.0, "Hf": 0.84, "Gd": 0.0, "Sc": 0.01}, "threshold_shift_V": 0.97, "largest_force_left_eV_per_angstrom": 0.274, "dopants": {"Gd": {"effective_coordination_number": 6.0, "oxygen_bond_angstrom": 2.326, "share_of_its_oxygens_on_Si": 0.0, "share_of_its_oxygens_on_Hf": 0.83}, "Sc": {"effective_coordination_number": 4.37, "oxygen_bond_angstrom": 2.025, "share_of_its_oxygens_on_Si": 0.27, "share_of_its_oxygens_on_Hf": 0.64}}, "Si_O_Si_bridges": 46, "oxygens_on_one_Si": 5, "O_O_bonds": 0}, "HSE06_on_that_structure": {"slab_gap_eV": 4.514}, "structure_from_the_learned_potentials": {"cell_angstrom": [10.5, 10.5, 29.0], "elements": "O Si Si O O Si Si O O Si O O Si O O O O O Si O O O O O O O O O Si O O Si O O O Si Si O O O Si O O O Si O O Si O O Si Si Si O Si O O O O Si O O Si Si Si O Si Si O O O O Hf Hf O Hf Hf O O O Hf Hf O O O O O O O O O O Hf O O O Hf Hf Hf O O O O O O Hf O Hf O O O O O O O O O Hf Hf Hf O O O Hf O O O Hf O O Hf Hf Hf O O Hf O O Hf O O Hf O Hf O O Gd O Sc O Gd O Sc Sc O O Sc Sc Sc O O O O O", "tags": "10001011111010010011000010101010111011110000100001011100011010100010011012111211221212221212222112122111222112121122222121111112121121222211112211111111111111111111", "positions_angstrom": [[10.278, 10.475, 10.081], [2.773, 7.508, 6.143], [5.548, 6.995, 6.947], [3.584, 1.217, 7.888], [2.111, 1.393, 10.239], [3.217, 6.475, 8.654], [10.246, 4.777, 10.595], [4.189, 5.085, 13.148], [4.567, 0.591, 10.27], [4.796, 0.382, 11.867], [8.39, 2.49, 9.227], [2.497, 7.604, 7.743], [1.17, 2.142, 11.345], [8.548, 8.969, 5.985], [0.393, 4.509, 6.722], [0.7, 8.706, 11.987], [6.854, 7.806, 7.459], [10.115, 5.268, 9.085], [3.526, 1.552, 9.479], [3.746, 9.742, 12.374], [9.142, 8.653, 8.556], [6.147, 5.694, 6.186], [2.276, 0.732, 5.756], [8.913, 0.657, 7.522], [0.346, 3.262, 10.518], [10.33, 0.14, 5.378], [1.831, 3.069, 12.473], [8.212, 4.478, 7.429], [10.388, 10.039, 11.669], [4.796, 1.503, 5.606], [8.73, 4.403, 11.141], [2.027, 4.667, 6.676], [2.785, 6.777, 10.185], [8.826, 9.837, 12.125], [3.916, 3.101, 9.764], [0.05, 9.358, 8.976], [5.28, 3.94, 9.656], [4.587, 1.694, 12.751], [6.296, 10.338, 12.123], [2.485, 7.3, 12.534], [6.69, 4.342, 6.886], [7.545, 0.778, 5.262], [4.416, 7.71, 5.991], [2.776, 3.269, 6.266], [7.691, 0.273, 11.451], [5.593, 3.934, 8.028], [2.401, 5.958, 5.708], [9.656, 5.201, 7.537], [9.346, 6.672, 6.926], [8.138, 1.819, 11.777], [8.824, 0.057, 5.99], [5.277, 5.817, 12.083], [1.411, 7.383, 11.062], [0.825, 8.124, 9.68], [1.202, 10.078, 6.083], [2.55, 5.073, 8.164], [4.798, 6.534, 8.308], [0.505, 5.979, 11.377], [5.096, 5.281, 10.557], [6.364, 1.635, 6.019], [6.389, 3.188, 10.544], [6.475, 1.238, 7.601], [7.982, 3.032, 10.711], [3.366, 1.736, 6.373], [7.773, 1.135, 8.585], [0.888, 9.844, 7.674], [3.808, 8.208, 12.795], [8.456, 7.984, 7.251], [6.737, 3.186, 5.774], [5.042, 7.437, 12.099], [7.469, 0.15, 9.833], [1.851, 8.677, 5.49], [4.635, 8.48, 19.621], [4.636, 2.163, 23.312], [6.501, 2.098, 19.414], [8.216, 3.268, 19.696], [1.26, 8.494, 19.56], [2.885, 1.015, 23.736], [9.786, 1.966, 16.25], [6.414, 7.455, 19.811], [2.883, 10.081, 22.209], [6.388, 10.079, 22.207], [3.953, 8.03, 14.449], [4.636, 3.416, 21.73], [1.337, 9.889, 18.115], [6.388, 8.706, 23.677], [9.886, 8.706, 23.688], [8.147, 8.668, 21.726], [9.92, 9.419, 19.983], [2.884, 6.268, 23.738], [6.26, 9.951, 19.952], [4.636, 0.692, 21.921], [9.883, 4.826, 22.213], [8.135, 5.944, 21.918], [6.387, 1.014, 23.735], [2.906, 9.834, 20.101], [10.309, 6.522, 16.437], [4.635, 7.414, 23.309], [2.9, 5.865, 18.263], [1.128, 8.668, 21.726], [8.138, 3.418, 21.728], [9.833, 9.533, 16.365], [8.052, 4.305, 17.964], [6.742, 2.083, 16.587], [1.135, 0.695, 21.92], [2.882, 4.827, 22.216], [4.634, 5.941, 21.923], [1.081, 3.285, 19.541], [1.386, 1.852, 17.741], [6.387, 3.456, 23.683], [9.771, 2.024, 19.233], [8.138, 0.695, 21.917], [8.384, 7.554, 18.023], [2.862, 2.097, 19.921], [1.134, 3.417, 21.733], [2.881, 8.707, 23.677], [6.386, 6.266, 23.736], [8.138, 2.162, 23.311], [6.386, 4.828, 22.212], [4.736, 3.223, 19.643], [4.637, 8.666, 21.726], [4.735, 4.582, 18.159], [2.926, 7.308, 19.815], [6.183, 0.635, 17.876], [2.866, 3.048, 15.234], [9.934, 4.458, 20.117], [1.425, 4.395, 17.845], [8.137, 7.414, 23.308], [1.144, 6.761, 15.173], [9.881, 3.454, 23.687], [10.098, 0.48, 17.643], [2.889, 0.693, 18.522], [1.132, 7.415, 23.31], [2.856, 4.617, 19.994], [9.882, 6.262, 23.738], [9.886, 10.076, 22.211], [9.885, 1.011, 23.738], [1.133, 5.942, 21.922], [7.986, 8.814, 19.588], [4.554, 7.258, 17.946], [4.416, 1.949, 17.846], [8.267, 3.354, 16.265], [2.885, 3.457, 23.688], [1.135, 2.161, 23.315], [8.11, 10.36, 18.163], [1.022, 7.039, 18.123], [4.769, 3.588, 16.234], [6.809, 4.423, 15.389], [8.067, 8.731, 16.325], [9.954, 4.586, 15.916], [6.554, 6.044, 18.219], [4.424, 9.853, 17.983], [3.487, 3.153, 13.284], [2.831, 6.258, 14.449], [6.315, 9.799, 16.271], [3.449, 5.572, 16.211], [1.07, 3.206, 16.232], [4.889, 8.391, 16.242], [7.264, 6.154, 14.514], [6.723, 5.643, 12.74], [6.378, 7.149, 16.021], [8.847, 7.153, 15.234], [0.478, 0.951, 12.236], [6.425, 4.561, 20.118]]}, "structure_after_r2SCAN": {"cell_angstrom": [10.5, 10.5, 29.0], "elements": "O Si Si O O Si Si O O Si O O Si O O O O O Si O O O O O O O O O Si O O Si O O O Si Si O O O Si O O O Si O O Si O O Si Si Si O Si O O O O Si O O Si Si Si O Si Si O O O O Hf Hf O Hf Hf O O O Hf Hf O O O O O O O O O O Hf O O O Hf Hf Hf O O O O O O Hf O Hf O O O O O O O O O Hf Hf Hf O O O Hf O O O Hf O O Hf Hf Hf O O Hf O O Hf O O Hf O Hf O O Gd O Sc O Gd O Sc Sc O O Sc Sc Sc O O O O O", "tags": "10001011111010010011000010101010111011110000100001011100011010100010011012111211221212221212222112122111222112121122222121111112121121222211112211111111111111111111", "positions_angstrom": [[10.316, 10.487, 10.083], [2.773, 7.508, 6.143], [5.548, 6.995, 6.947], [3.584, 1.217, 7.888], [2.201, 1.362, 10.286], [3.217, 6.475, 8.654], [10.32, 4.768, 10.584], [4.514, 5.168, 12.96], [4.657, 0.547, 10.218], [4.9, 0.334, 11.816], [8.41, 2.476, 9.248], [2.497, 7.604, 7.743], [1.254, 2.152, 11.362], [8.548, 8.969, 5.985], [0.393, 4.509, 6.722], [0.774, 8.726, 11.989], [6.854, 7.806, 7.459], [10.115, 5.268, 9.085], [3.592, 1.525, 9.482], [3.766, 9.803, 12.368], [9.142, 8.653, 8.556], [6.147, 5.694, 6.186], [2.276, 0.732, 5.756], [8.913, 0.657, 7.522], [0.495, 3.287, 10.495], [10.33, 0.14, 5.378], [1.94, 3.041, 12.511], [8.212, 4.478, 7.429], [10.458, 10.054, 11.669], [4.796, 1.503, 5.606], [8.854, 4.31, 11.216], [2.027, 4.667, 6.676], [2.784, 6.761, 10.183], [8.902, 9.819, 12.127], [3.995, 3.074, 9.862], [0.05, 9.358, 8.976], [5.341, 3.945, 9.641], [4.853, 1.699, 12.64], [6.36, 10.194, 12.102], [2.564, 7.32, 12.526], [6.69, 4.342, 6.886], [7.545, 0.778, 5.262], [4.416, 7.71, 5.991], [2.776, 3.269, 6.266], [7.736, 0.212, 11.447], [5.593, 3.934, 8.028], [2.401, 5.958, 5.708], [9.656, 5.201, 7.537], [9.346, 6.672, 6.926], [8.127, 1.774, 11.807], [8.824, 0.057, 5.99], [5.478, 6.002, 11.876], [1.443, 7.39, 11.065], [0.816, 8.12, 9.691], [1.202, 10.078, 6.083], [2.55, 5.073, 8.164], [4.798, 6.534, 8.308], [0.527, 5.988, 11.391], [5.213, 5.343, 10.42], [6.364, 1.635, 6.019], [6.444, 3.236, 10.579], [6.475, 1.238, 7.601], [8.026, 2.998, 10.74], [3.366, 1.736, 6.373], [7.773, 1.135, 8.585], [0.888, 9.844, 7.674], [3.891, 8.242, 12.684], [8.456, 7.984, 7.251], [6.737, 3.186, 5.774], [5.05, 7.566, 11.793], [7.505, 0.14, 9.833], [1.851, 8.677, 5.49], [5.312, 8.288, 19.21], [5.313, 1.958, 22.889], [7.187, 1.909, 18.992], [8.88, 3.1, 19.268], [1.924, 8.3, 19.198], [3.562, 0.809, 23.313], [10.388, 1.766, 15.936], [7.096, 7.27, 19.343], [3.56, 9.875, 21.785], [7.065, 9.874, 21.784], [4.277, 7.978, 14.278], [5.312, 3.211, 21.307], [2.002, 9.664, 17.723], [7.064, 8.501, 23.254], [10.563, 8.5, 23.265], [8.823, 8.463, 21.302], [10.589, 9.25, 19.596], [3.56, 6.062, 23.314], [6.948, 9.742, 19.57], [5.312, 0.486, 21.498], [10.56, 4.62, 21.79], [8.812, 5.738, 21.494], [7.063, 0.809, 23.312], [3.595, 9.655, 19.702], [10.76, 6.119, 16.411], [5.312, 7.208, 22.886], [3.496, 5.681, 17.907], [1.804, 8.462, 21.302], [8.815, 3.213, 21.305], [10.452, 9.503, 15.87], [8.772, 4.116, 17.498], [7.404, 1.88, 16.216], [1.811, 0.489, 21.496], [3.559, 4.622, 21.792], [5.311, 5.736, 21.499], [1.728, 3.072, 19.124], [2.037, 1.652, 17.372], [7.064, 3.25, 23.26], [10.428, 1.839, 18.862], [8.814, 0.489, 21.493], [9.167, 7.32, 17.632], [3.528, 1.905, 19.51], [1.811, 3.211, 21.31], [3.558, 8.501, 23.253], [7.062, 6.06, 23.312], [8.814, 1.956, 22.887], [7.062, 4.622, 21.789], [5.412, 3.008, 19.216], [5.313, 8.461, 21.302], [5.377, 4.356, 17.757], [3.612, 7.14, 19.424], [6.856, 0.43, 17.476], [3.408, 3.022, 14.827], [10.594, 4.267, 19.707], [1.971, 4.228, 17.444], [8.814, 7.208, 22.885], [1.698, 6.724, 15.4], [10.558, 3.248, 23.263], [10.765, 0.272, 17.271], [3.543, 0.493, 18.128], [1.809, 7.209, 22.886], [3.506, 4.417, 19.579], [10.559, 6.057, 23.314], [10.562, 9.87, 21.787], [10.562, 0.805, 23.314], [1.81, 5.737, 21.498], [8.672, 8.602, 19.177], [5.187, 7.065, 17.562], [5.08, 1.725, 17.452], [8.887, 3.135, 15.781], [3.562, 3.251, 23.265], [1.811, 1.955, 22.892], [8.783, 10.127, 17.78], [1.552, 6.735, 18.036], [5.368, 3.382, 15.774], [7.418, 4.219, 14.926], [8.777, 8.561, 15.894], [10.582, 4.321, 15.446], [7.176, 5.833, 17.74], [5.094, 9.661, 17.597], [3.775, 3.252, 12.846], [3.177, 6.193, 14.34], [6.993, 9.607, 15.898], [4.073, 5.407, 15.917], [1.639, 2.976, 15.803], [5.517, 8.232, 15.881], [7.914, 5.974, 14.109], [6.975, 5.992, 12.428], [6.996, 6.961, 15.602], [9.506, 6.848, 15.011], [0.505, 0.984, 12.232], [7.102, 4.354, 19.7]]}, "run_times": ["melt and quench of 2 cells with the learned potential PET-MAD, 64 runs (164 atoms): 2,049 to 6,253 s each on 4 vCPUs (AMD EPYC, Intel Xeon).", "r²SCAN relaxation in VASP, 128 runs (164 atoms): 1,185 to 4,456 s each on 16 vCPUs (AMD EPYC, Intel Xeon).", "HSE06 single point in VASP, 4 runs (164 atoms): 1,251 to 1,996 s each on 16 vCPUs (AMD EPYC, Intel Xeon)."]}